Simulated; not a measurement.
{"formula": "Li2CuHfO4", "space_group": "I-4m2", "property": "effective masses", "method": {"name": "r²SCAN without spin–orbit coupling or phonons, as the bare bands' conductivity masses, averaged over each edge's carriers at 300 K", "program": "The DFT code and BoltzTraP2 26.3.1"}, "notes": ["A carrier's mass is the harmonic mean over directions.", "The distance to the next band is the least at one k-point, among the states within 0.1 eV of the edge.", "The masses are averaged over magnetic domains.", "The moments are held in their order, which a real crystal may have lost at 300 K. Another order, even of nearly the same energy, can halve or double a heavy mass.", "Values are capped at 50 mₑ. A heavier mass is only rough, and the interpolation's noise can make it far too light.", "The remaining notes are on the crystal's structure and ground state.", "r²SCAN can choose the wrong magnetic order, or give one to a crystal that really has none."], "caution": "Some of these results are doubtful; see the notes after them.", "values": {"electron_mass_mₑ": 3.0, "electron_masses_by_direction_mₑ": {"in the ab plane": 2.0, "along c": "over 50"}, "electron_density_of_states_mass_mₑ": 7.1, "effective_density_of_conduction_states_at_300_K_per_cm3": 4.7e+20, "distance_to_the_next_conduction_band_of_its_spin_eV": 3.83, "hole_mass_mₑ": 3.9, "hole_masses_by_direction_mₑ": {"in the ab plane": 3.7, "along c": 4.3}, "hole_density_of_states_mass_mₑ": 5.6, "effective_density_of_valence_states_at_300_K_per_cm3": 3.3e+20, "distance_to_the_next_valence_band_of_its_spin_eV": 0.43}, "structure": {"cell": {"a": 4.109, "c": 9.209}, "sites": [["Li", "2a", 0, 0, 0], ["Li", "2c", 0, 0.5, 0.25], ["Cu", "2b", 0, 0, 0.5], ["Hf", "2d", 0, 0.5, 0.75], ["O", "4e", 0, 0, 0.2436], ["O", "4f", 0, 0.5, 0.5202]], "relaxed_in": "r²SCAN", "starting_structure": "a calculated one from the Alexandria database"}, "ground_state": {"method": "r²SCAN", "program": "dft", "energy_above_hull_meV_per_atom": 62, "magnetic_order": "antiferromagnetic"}, "notes_on_the_results": {"notes": ["Electrons: 2.01 mₑ in the ab plane and 180 along c, with a harmonic mean of 3.00. Their density-of-states mass, with all bands and valleys, is 7.07 mₑ. At the edge's own wavevector, the next band of its spin lies 4.03 eV higher. Among the states within 0.1 eV of the edge, that vertical distance falls to about 3.83 eV.", "The gap of these bands, 0.60 eV, is well under HSE06's, 2.91, but HSE06 can overstate the gaps of such compounds, so either may be the nearer.", "The magnetic cell is twice as large as the crystal's primitive cell. That folds the bands, so the next band can be the same one, brought from another wavevector.", "The remaining notes are on the crystal's structure and ground state.", "Without a U, the gap in r²SCAN of a compound with moments on an open d shell can be several times too narrow."], "on_the_method": {"known_error": "We have no test on magnets or on bands as narrow as its electrons' and holes', whose masses depend strongly on the functional, and whose real carriers often hop as small polarons."}}, "run_times": {"this_property": ["r²SCAN single point with band energies, 6 runs (16 atoms, 240 k-points, spin-polarised): from 18 s (bands at 1 k-point) to 84 s (bands at 320 k-points) on 16 vCPUs (Intel Xeon), summing to 4.7 min.", "BoltzTraP2, band interpolation and Boltzmann transport (16 atoms, 6 bands, 557 irreducible k-points): 6 s on 4 vCPUs (Intel Xeon).", "Together these used 75 vCPU-minutes."]}}